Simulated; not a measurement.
{"formula": "CaPtCd", "space_group": "Pnma", "property": "electric field gradients and quadrupole couplings", "method": {"name": "r²SCAN", "program": "dft", "known_error": "These runs use's own PAW data, which differ from the ground state's."}, "notes": ["The gradients are for atoms at rest. Vzz is the tensor's principal value of largest size. A coupling is the size of eQVzz/h, for the isotope's tabulated quadrupole moment Q (Stone, IAEA, INDC(NDS)-0833, 2021).", "Spin–orbit coupling is left out, which can move the gradients at and beside Pt. In our tests it moved some heavy elements' by next to nothing, and Bi's in Bi₂Se₃ by over half.", "We haven't compared a gradient at Pt with measurement, so the known error doesn't cover it."], "caution": "Some of these results are doubtful; see the notes after them.", "values": {"sites": {"Ca": {"Vzz_1e21_V_per_m2": 1.51, "asymmetry": 0.03, "isotope": "43Ca", "quadrupole_coupling_size_MHz": 1.49, "highest_NQR_line_MHz": 0.319}, "Pt": {"Vzz_1e21_V_per_m2": -13.7, "asymmetry": 0.95, "Vzz_axis": "towards a neighbouring Cd"}, "Cd": {"Vzz_1e21_V_per_m2": -4.72, "asymmetry": 0.25}}}, "structure": {"cell": {"a": 7.241, "b": 4.298, "c": 8.513}, "sites": [["Ca", "4c", 0.0348, 0.25, 0.1772], ["Pt", "4c", 0.2586, 0.25, 0.8723], ["Cd", "4c", 0.142, 0.25, 0.5633]], "relaxed_in": "r²SCAN", "starting_structure": "a calculated one from the Materials Project"}, "ground_state": {"method": "r²SCAN", "program": "dft", "energy_above_hull_meV_per_atom": 0, "magnetic_order": "none"}, "notes_on_the_results": {"notes": ["At Pt, a coarser mesh of k-points changes the gradient by 7%.", "By Löwdin's projections in the DFT code, Pt's d orbitals hold 9.36 electrons, and dxy + dx²−y² − (dxz + dyz)/2 − dz² is +0.01, with z along the axis of Vzz. These counts move charge from anions to cations, so they compare only between sites with like neighbours, and to about 0.03 electron. A positive imbalance makes Vzz more positive, but uneven p orbitals, which aren't counted, often outweigh it.", "The gradient at Pt is what is left of large parts that cancel.", "At Ca and Cd, a coarser mesh of k-points may change the gradient by up to a quarter, or by 0.04 × 10²¹ V/m² where it is small.", "Where the asymmetry is near 1, Vzz's sign and axis say little."]}, "run_times": {"this_property": ["r²SCAN single point with electric field gradients (12 atoms, 720 k-points): 1.8 min on 4 vCPUs (Intel Xeon).", "r²SCAN single point with electric field gradients on a coarser k-mesh as a check (12 atoms, 320 k-points): 71 s on 4 vCPUs (Intel Xeon).", "r²SCAN single point (12 atoms, 320 k-points): 52 s on 4 vCPUs (AMD EPYC).", "Together these used 15 vCPU-minutes."]}}